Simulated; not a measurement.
{"film": "amorphous In–Ga–Zn oxide (In:Ga:Zn = 3:1:2)", "defect": "one added H", "method": "Plane-wave PAW DFT in VASP 6.6.1, with the potentials In_d, Ga_d_GW, Zn, O and H, at 450 eV, in a periodic amorphous cell of about 72 metal atoms, made self-consistent at the one k-point (¼, ¼, ¼). Each run begins with a rough one in PBEsol, which in a charged cell gives a BRMIX warning, as it starts from neutral atoms. Every run is a single point at a structure that r²SCAN relaxed in our DFT code, in a cell that a learned potential had quenched. A defect's structure is a minimum from a search about one site. It needn't be the lowest there, nor its charge the stable one. The cell has one defect for about 100 O, and a uniform background cancels any charge. Its O are matched to the perfect film's by the least movement, which also names any vacant site, and a distance from the defect is from the nearest of that site and its H. The O K edge is the absorption of X-rays by one O's 1s electron, in the dipole approximation, as the mean of three polarisations. The cell is made self-consistent, without spin, with a whole 1s electron or half of one taken from that O and from the cell, in the meta-GGA r²SCAN or LAK. With that density held, the empty levels are found at four special k-points. A line's energy is its level, plus the cost in total energy of the whole hole in the same functional, plus one constant for each method, which puts crystalline ZnO's highest peak at 537.6 eV, the median of seven published spectra, which span 1.1 eV. Lines are Gaussians, 1 eV wide at half height, and there are no vibrations or excitations of a second electron. Everything is for 528 to 548 eV. The edge is where the cross-section first reaches 0.25 Mb, the mean energy is weighted by it, and a peak is a maximum that stands out by 3% of the highest. An initial-state shift is the depth of r²SCAN's 1s level with no hole, less the mean in the perfect cell. For that, the levels of the half of the atoms that lie furthest from the defect are aligned with the perfect cell's. The O is the hydroxyl's, or at a vacancy the one within 4 Å whose level the vacancy changes most, up or down. It's compared with the O at the same site of the perfect film. A film's spectrum would be the mean over all its O. The initial-state shifts aren't corrected for the charged defect's periodic images or background. In, Ga and Zn count as bonded to O within 2.65, 2.35 and 2.5 Å, and to H within 2.45, 2.2 and 2.25, and H to O within 1.3.", "film's_making": "The film is modelled by 7 cubic, periodic and stoichiometric cells of 168 atoms, with no surface and no hydrogen of their own. A learned potential cooled each from a melt, at 10 K/ps from 1,900 to 700 K, at no pressure. 1 more of this film's cells was dropped for beginning to crystallise. r²SCAN relaxed the cells to zero pressure, though a cube keeps a shear stress of about 1 GPa, and aged them: it put a vacancy (neutral, and +2) or a proton at each O, or a hydride beside each metal atom, relaxed, undid that and relaxed again, and kept any form that was over 0.04 eV lower with no O–O or metal–metal bond. A wider search can still find lower ones. A sputtered or ALD film isn't made so, and its structure may differ.", "known_errors": "At three sites in r²SCAN with a whole hole, a 3×3×3 mesh in place of the four k-points changed the cross-section by 1% on average, and moved the edge and peaks by at most 0.1 eV, though a faint peak can come or go. No larger cell was tried, and no second code has repeated a spectrum.", "lab_check": "Six measured peaks of crystalline β-Ga₂O₃, In₂O₃ and Mg(OH)₂ were compared with our nearest ones. On the scale that we had fixed beforehand, from the highest peaks of ZnO and MgO, r²SCAN's with a whole hole were 1.0 eV off on average, or 30% of the peaks' spacing, which misses our bar of 15%. That matched different peaks of MgO, so after seeing the spectra we set the scale here on ZnO alone. On it the miss is 0.5 eV (15%) with a whole hole in either functional, which is no fresh test. Half a hole does as well on the oxides, but gives no separate first peak in the hydroxide. The heights weren't checked, and we found no measured spectrum of a film like these or of a defect.", "series": "O K edges: added H atoms in amorphous In–Ga–Zn oxide (In:Ga:Zn = 3:1:2)", "cell": {"name": "cell 4, site 155", "atoms_with_no_defect": "In36 Ga12 Zn24 O96", "side_Å": 12.93, "film's_density_g/cm³": 6.19}, "charge": "+1", "hydrogen_is": "a hydroxyl", "atoms_within_4_Å_of_the_defect_or_described_below,_by_their_numbers_in_this_cell,_xyz_in_Å": "H 168: 0.00 0.00 0.00; O 96: -0.52 0.77 0.36; O 132: 0.85 -1.27 -0.70; O 82: 2.22 0.64 1.11; In 34: -0.51 2.16 -1.35; In 25: -2.25 -0.22 1.35; O 164: -1.30 -2.20 0.75; In 12: 0.48 1.35 2.31; O 95: -0.74 0.53 -2.61; Ga 47: 1.57 -0.48 -2.28; Ga 45: -0.17 -2.86 -0.68; O 124: -0.77 -0.31 2.90; In 15: 2.66 -1.38 0.62; O 91: 1.77 1.35 -2.23; Zn 51: -0.13 -2.20 2.26; O 123: -3.27 0.03 -0.56; O 92: 1.06 3.14 -0.27; In 10: -2.39 -0.73 -2.34; In 13: 2.79 2.08 -0.49; O 156: -1.61 -2.70 -1.93; O 150: 1.80 -2.41 2.27; O 104: 3.29 -1.11 -1.58; O 72: -2.51 2.92 -0.66; O 115: -0.73 2.97 2.44; Zn 63: -2.23 3.08 1.22", "O": "atom 96", "is": "a hydroxyl's O", "neighbours_(and_how_many_O_each_metal_has)": "In at 2.20 Å (6 O), In at 2.23 Å (6 O), In at 2.27 Å (5 O); H at 0.999 Å", "from_the_defect_Å": 1.0, "in_the_perfect_film": "In at 2.08 Å (6 O), In at 2.10 Å (5 O), In at 2.10 Å (5 O)", "moved_from_there_Å": 0.37, "initial-state_shift_in_r²SCAN_eV": 0.78, "of_which_the_change_from_the_perfect_film_eV": 1.46, "absorption_in_the_perfect_film": {"cross-section_in_Mb_at_every_0.5_eV_from_528_eV": {"r²SCAN, whole hole": "0.00 0.00 0.00 0.01 0.03 0.12 0.27 0.49 0.71 0.77 0.63 0.50 0.47 0.51 0.56 0.58 0.54 0.53 0.63 0.75 0.76 0.77 0.82 0.84 0.81 0.73 0.64 0.59 0.53 0.45 0.38 0.34 0.31 0.31 0.30 0.28 0.24 0.21 0.23 0.25 0.26", "r²SCAN, half a hole": "0.00 0.00 0.01 0.03 0.10 0.19 0.33 0.53 0.73 0.78 0.70 0.61 0.57 0.57 0.60 0.59 0.52 0.55 0.71 0.81 0.81 0.84 0.98 1.06 1.03 0.92 0.85 0.80 0.70 0.58 0.48 0.42 0.40 0.39 0.37 0.31 0.27 0.27 0.28 0.28 0.30", "LAK, whole hole": "0.00 0.00 0.00 0.01 0.04 0.13 0.29 0.49 0.69 0.72 0.58 0.48 0.46 0.50 0.55 0.56 0.53 0.52 0.62 0.73 0.75 0.75 0.78 0.81 0.80 0.74 0.65 0.59 0.51 0.42 0.36 0.32 0.30 0.30 0.29 0.27 0.23 0.21 0.23 0.24 0.25"}, "peaks_in_eV_(and_Mb)": {"r²SCAN, whole hole": "532.4 (0.77), 535.4 (0.58), 539.4 (0.84)", "r²SCAN, half a hole": "532.3 (0.79), 535.1 (0.61), 539.6 (1.06)", "LAK, whole hole": "532.3 (0.73), 535.4 (0.56), 539.5 (0.81)"}, "edge_eV": {"r²SCAN, whole hole": 530.94, "r²SCAN, half a hole": 530.73, "LAK, whole hole": 530.89}, "mean_energy_eV": {"r²SCAN, whole hole": 538.31, "r²SCAN, half a hole": 538.48, "LAK, whole hole": 538.3}}, "absorption_with_the_defect": {"cross-section_in_Mb_at_every_0.5_eV_from_528_eV": {"r²SCAN, whole hole": "0.00 0.00 0.00 0.00 0.00 0.00 0.00 0.00 0.02 0.07 0.16 0.30 0.48 0.64 0.66 0.58 0.58 0.72 0.85 0.91 1.01 1.20 1.49 1.58 1.31 1.05 0.92 0.76 0.57 0.45 0.39 0.38 0.39 0.36 0.28 0.23 0.22 0.22 0.21 0.19 0.17", "r²SCAN, half a hole": "0.00 0.00 0.00 0.00 0.00 0.00 0.00 0.02 0.06 0.11 0.20 0.33 0.49 0.62 0.61 0.54 0.50 0.53 0.58 0.59 0.63 0.78 1.02 1.30 1.55 1.72 1.74 1.48 1.14 0.82 0.64 0.60 0.55 0.45 0.37 0.31 0.29 0.29 0.25 0.21 0.21", "LAK, whole hole": "0.00 0.00 0.00 0.00 0.00 0.00 0.00 0.00 0.01 0.05 0.13 0.25 0.41 0.58 0.66 0.61 0.61 0.74 0.88 0.93 1.02 1.17 1.40 1.52 1.30 1.00 0.87 0.76 0.59 0.47 0.40 0.39 0.39 0.36 0.29 0.23 0.21 0.21 0.21 0.19 0.17"}, "peaks_in_eV_(and_Mb)": {"r²SCAN, whole hole": "534.8 (0.67), 539.3 (1.60)", "r²SCAN, half a hole": "534.7 (0.63), 540.8 (1.76)", "LAK, whole hole": "535.0 (0.66), 539.4 (1.53)"}, "edge_eV": {"r²SCAN, whole hole": 533.35, "r²SCAN, half a hole": 533.2, "LAK, whole hole": 533.51}, "mean_energy_eV": {"r²SCAN, whole hole": 539.37, "r²SCAN, half a hole": 540.03, "LAK, whole hole": 539.42}}, "change_from_the_perfect_film_eV": {"edge": {"r²SCAN, whole hole": 2.41, "r²SCAN, half a hole": 2.47, "LAK, whole hole": 2.61}, "mean energy": {"r²SCAN, whole hole": 1.06, "r²SCAN, half a hole": 1.55, "LAK, whole hole": 1.12}}, "run_times": ["r²SCAN ground state, with core levels and field gradients, in VASP, 2 runs (168 to 169 atoms): 422 to 1,009 s each on 16 vCPUs (Intel Xeon).", "r²SCAN single point with a core hole, and its absorption at that density, in VASP, 2 runs (168 to 169 atoms): 1,634 to 2,218 s each on 16 vCPUs (AMD EPYC, Intel Xeon).", "r²SCAN single point with half a core hole, and its absorption at that density, in VASP, 2 runs (168 to 169 atoms): 1,615 to 2,744 s each on 16 vCPUs (AMD EPYC).", "LAK single point with a core hole, and its absorption at that density, in VASP, 2 runs (168 to 169 atoms): 2,042 to 2,228 s each on 16 vCPUs (AMD EPYC, Intel Xeon).", "LAK ground state, with core levels and field gradients, in VASP, 2 runs (168 to 169 atoms): 900 to 1,042 s each on 16 vCPUs (AMD EPYC, Intel Xeon)."]}